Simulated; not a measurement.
{"material": "amorphous SiO₂/largely crystalline HfO₂ with an oxide layer of 50% Be and 50% Nb, at 10.9×10¹⁴ cations/cm²", "family": "thinner and thicker dipole layers between amorphous silica and largely crystalline hafnia", "design": {"dopant": "Nb", "codopant": "Be", "share": 50, "cations": 12}, "added_cations_1e14_per_cm2": {"Be": 5.44, "Nb": 5.44}, "method": "Learned potentials made this structure. NEP89 quenched the two films, and PET-MAD relaxed them, and then, with every mass set to 25 u, melted the middle of the stack at 5000 K, held it at 3200 K for 4.5 ps, cooled it to 1400 K in 9 ps and then to 100 K, and relaxed it. r²SCAN at 500 eV (PAW, Γ point, dipole correction) then relaxed it for up to 12 steps, towards 0.12 eV/Å. Atoms tagged 0 stayed where the potentials put them, and those tagged 2 moved as one body. The undoped stacks' and crystalline oxides' values were calculated beforehand in the DFT code, with the same PAW files. A threshold shift is the vacuum step of a blank, which is the same stack with a layer of HfO₂, less this stack's. The blank's layer has as many cations as this one. What HSE06 adds to the blank is taken from a blank with eight. No cell was tested for whether bonds still join the silica to the hafnia.", "check_against_measurements": "At this dose the method failed its check. With La, Al and Y, mean shifts from the blank were 0.37 V off, where predicting no shift gives 0.29, though the three came out in the measured order. From the stack with no layer, which wasn't the check's zero, they were 0.20 V off. The measured values were interpolated or scaled from other doses, and the other elements and quantities are unchecked at this one. No measured shift was compared for Be. No measured shift was compared for Nb.", "limits": "There is no silicon channel, gate metal or fixed charge, and the layer was put at the interface by hand. The potentials have no explicit long-range electrostatics. PET-MAD's energies favour large dipoles more than r²SCAN's do, so it probably exaggerates differences between layers. The slab's free faces can set its gap. The melt's height is fixed by an assumed volume for each oxide, which the added thickness mostly repeats.", "note": "This is one small glass. Its step scatters from glass to glass by 0.6 to 1.2 V, depending on the layer, so only the mean of many is a prediction. A state's shares are as the DFT code divides it among the atoms, and another division would give other shares.", "zero_of_the_shifts": "The blank only adds HfO₂ to HfO₂, which should shift nothing, yet its vacuum step lies 0.41 ± 0.05 V from that of the stack with no layer, for an unknown cause. So the zero of these shifts is unsure by about that much, and those from the blank were mostly more negative than the measured ones. This layer's mean shift is negative from the blank and positive from the stack with no layer, so the calculation doesn't show which way it moves a threshold.", "threshold_shift_of_all_cells_V": {"mean": -0.128, "standard_error": 0.07, "cells": 126, "mean_from_the_stack_with_no_layer": 0.292}, "r2SCAN": {"vacuum_step_hafnia_less_silica_eV": -1.688, "slab_gap_eV": 3.518, "highest_filled_state_shares": {"O": 0.96, "Si": 0.0, "Hf": 0.03, "Nb": 0.01, "Be": 0.01}, "lowest_empty_state_shares": {"O": 0.32, "Si": 0.0, "Hf": 0.06, "Nb": 0.61, "Be": 0.0}, "threshold_shift_V": -0.228, "largest_force_left_eV_per_angstrom": 0.09, "dopants": {"Be": {"effective_coordination_number": 3.2, "oxygen_bond_angstrom": 1.581, "share_of_its_oxygens_on_Si": 0.47, "share_of_its_oxygens_on_Hf": 0.29}, "Nb": {"effective_coordination_number": 5.16, "oxygen_bond_angstrom": 1.954, "share_of_its_oxygens_on_Si": 0.14, "share_of_its_oxygens_on_Hf": 0.66}}, "Si_O_Si_bridges": 42, "oxygens_on_one_Si": 12, "O_O_bonds": 0}, "structure_from_the_learned_potentials": {"cell_angstrom": [10.5, 10.5, 30.0], "elements": "O Si Si Si O O O Si O O O Si Si O Si O Si Si Si O Si O O Si O O O Si Si O O O O O Si O O Si O O Si O O O O Si O O Si O O O O Si O Si O O O Si Si O O Si O O O O O O O O O O O O O O O Hf O O O Hf O O O Hf O O Hf O Hf O O O O Hf O O O Hf O O Hf O O Hf Hf Hf O O O Hf O Hf O O O O O Hf Hf Hf Hf O O O Hf Hf O O Hf O O O Hf Hf Hf O Hf O O O O O O O Nb O Nb Nb Be Be Be O O Be O O Nb Nb O O Be O O O O Be O O O O O Nb O", "tags": "001111000001101110010001101001100011101001111100110101001111100011011110122121111112121212212111211222211221211221212212121221111222122211212221111111111111111111111111111111111", "positions_angstrom": [[3.377, 3.662, 6.04], [4.443, 4.417, 7.023], [7.246, 6.687, 9.162], [2.167, 1.849, 14.203], [1.358, 10.342, 17.377], [2.437, 7.673, 11.492], [4.053, 10.207, 8.488], [3.452, 9.07, 7.485], [10.32, 10.194, 5.853], [0.429, 7.787, 7.136], [9.6, 4.135, 7.351], [3.945, 7.181, 11.34], [4.864, 9.9, 9.922], [0.727, 4.237, 5.396], [1.558, 2.276, 11.227], [4.385, 0.428, 11.049], [0.876, 7.342, 11.374], [1.226, 7.245, 8.485], [0.24, 4.218, 8.47], [1.902, 4.344, 16.906], [5.361, 7.169, 6.968], [0.87, 9.965, 8.308], [9.397, 2.346, 5.362], [6.006, 2.892, 12.113], [0.848, 1.318, 10.13], [4.699, 8.564, 6.581], [10.397, 2.488, 16.5], [9.644, 3.925, 5.764], [10.428, 0.563, 8.983], [0.126, 8.047, 12.622], [9.081, 10.449, 9.597], [4.219, 6.012, 6.901], [7.773, 5.666, 7.995], [6.551, 6.678, 5.976], [10.272, 4.458, 11.382], [5.403, 3.363, 10.679], [10.043, 3.917, 9.862], [0.819, 9.331, 6.808], [0.47, 3.159, 12.034], [2.749, 7.837, 8.323], [1.814, 3.294, 6.242], [8.155, 7.974, 9.556], [4.708, 2.391, 12.951], [3.526, 1.406, 14.883], [2.32, 1.462, 12.494], [3.806, 7.619, 14.33], [6.019, 4.172, 6.631], [0.948, 5.666, 8.581], [7.842, 9.506, 10.039], [6.427, 10.049, 9.462], [9.992, 1.498, 7.73], [7.387, 6.892, 12.924], [1.41, 1.772, 5.832], [4.052, 4.107, 10.152], [2.364, 9.515, 6.357], [7.235, 5.285, 6.486], [4.438, 7.131, 12.914], [2.729, 3.244, 10.628], [0.524, 7.803, 9.858], [7.44, 5.548, 12.071], [7.794, 0.314, 12.698], [4.112, 3.984, 8.548], [5.928, 7.349, 8.496], [10.37, 1.303, 6.148], [6.563, 4.306, 12.795], [7.071, 1.682, 12.089], [1.483, 3.366, 7.84], [2.38, 8.383, 14.293], [4.706, 8.37, 10.548], [6.988, 5.834, 10.527], [4.014, 5.669, 10.682], [8.346, 4.826, 5.369], [7.24, 3.922, 17.221], [3.438, 5.247, 22.82], [10.436, 10.496, 22.817], [1.763, 1.406, 20.979], [6.936, 7.774, 22.63], [5.19, 1.116, 20.99], [10.113, 9.604, 14.976], [0.152, 7.997, 20.601], [5.358, 3.559, 20.085], [8.622, 1.348, 21.03], [3.623, 1.164, 18.939], [10.438, 3.773, 24.206], [7.025, 9.282, 19.218], [8.686, 2.479, 24.577], [5.712, 6.15, 20.623], [1.687, 1.11, 23.1], [1.36, 6.245, 20.911], [5.186, 7.732, 24.586], [3.438, 3.772, 24.203], [8.294, 0.796, 16.104], [5.189, 1.109, 23.1], [10.346, 9.861, 20.137], [7.384, 8.377, 16.718], [7.851, 3.813, 19.626], [3.436, 2.52, 22.616], [5.0, 10.323, 19.176], [2.27, 8.599, 20.062], [1.691, 4.919, 24.637], [3.437, 10.494, 22.814], [8.687, 6.365, 23.117], [1.686, 2.479, 24.571], [7.08, 10.169, 14.045], [3.463, 2.452, 20.406], [8.687, 10.176, 24.634], [10.438, 5.249, 22.824], [6.922, 7.751, 20.455], [10.436, 9.029, 24.212], [1.288, 5.232, 19.119], [0.067, 3.434, 19.385], [5.187, 2.478, 24.572], [10.43, 2.524, 22.619], [7.13, 7.759, 14.709], [5.188, 4.918, 24.635], [9.19, 7.298, 17.252], [10.428, 7.776, 22.631], [8.684, 7.733, 24.592], [9.436, 9.374, 17.524], [6.936, 2.522, 22.617], [6.656, 1.135, 18.77], [8.686, 1.112, 23.102], [6.877, 2.219, 20.467], [5.189, 6.361, 23.113], [6.938, 3.771, 24.205], [4.895, 8.822, 20.571], [7.51, 6.53, 18.731], [4.992, 5.272, 17.883], [0.349, 4.275, 15.455], [3.437, 9.027, 24.209], [6.939, 5.247, 22.822], [1.688, 10.174, 24.631], [9.158, 3.344, 17.97], [5.186, 10.174, 24.632], [1.684, 7.733, 24.584], [8.689, 4.92, 24.638], [2.148, 8.384, 18.03], [10.413, 1.314, 20.184], [6.937, 9.027, 24.211], [0.791, 7.777, 16.497], [1.687, 6.362, 23.114], [6.938, 10.494, 22.817], [3.435, 7.772, 22.629], [8.755, 7.155, 20.994], [6.348, 2.223, 14.945], [7.692, 9.589, 11.638], [9.325, 0.708, 12.903], [4.048, 9.088, 17.666], [3.606, 5.034, 16.591], [0.743, 5.726, 11.446], [6.99, 4.064, 15.363], [6.314, 5.033, 19.15], [4.94, 9.322, 16.39], [10.284, 0.192, 13.873], [3.487, 8.409, 21.042], [5.97, 10.467, 16.559], [2.73, 4.065, 19.656], [6.864, 0.72, 15.271], [1.744, 3.381, 14.372], [2.649, 6.459, 18.083], [0.509, 7.8, 14.575], [7.68, 10.232, 17.587], [8.77, 4.033, 14.948], [0.697, 5.958, 14.435], [4.735, 2.382, 14.669], [8.892, 4.848, 12.057], [6.55, 5.908, 15.291], [5.02, 8.434, 15.083], [9.899, 5.145, 17.276], [3.918, 1.271, 12.172], [3.493, 6.361, 15.318], [4.588, 3.833, 15.555], [9.382, 1.235, 18.351], [0.895, 0.962, 14.664], [9.051, 7.214, 15.226], [10.407, 0.475, 16.51], [0.116, 7.177, 18.802]]}, "structure_after_r2SCAN": {"cell_angstrom": [10.5, 10.5, 30.0], "elements": "O Si Si Si O O O Si O O O Si Si O Si O Si Si Si O Si O O Si O O O Si Si O O O O O Si O O Si O O Si O O O O Si O O Si O O O O Si O Si O O O Si Si O O Si O O O O O O O O O O O O O O O Hf O O O Hf O O O Hf O O Hf O Hf O O O O Hf O O O Hf O O Hf O O Hf Hf Hf O O O Hf O Hf O O O O O Hf Hf Hf Hf O O O Hf Hf O O Hf O O O Hf Hf Hf O Hf O O O O O O O Nb O Nb Nb Be Be Be O O Be O O Nb Nb O O Be O O O O Be O O O O O Nb O", "tags": "001111000001101110010001101001100011101001111100110101001111100011011110122121111112121212212111211222211221211221212212121221111222122211212221111111111111111111111111111111111", "positions_angstrom": [[3.377, 3.662, 6.04], [4.443, 4.417, 7.023], [7.244, 6.673, 9.156], [2.242, 1.653, 14.15], [1.437, 10.153, 17.306], [2.465, 7.651, 11.438], [4.053, 10.207, 8.488], [3.452, 9.07, 7.485], [10.32, 10.194, 5.853], [0.429, 7.787, 7.136], [9.6, 4.135, 7.351], [3.971, 7.148, 11.293], [4.901, 9.872, 9.89], [0.727, 4.237, 5.396], [1.591, 2.246, 11.217], [4.463, 0.398, 11.024], [0.909, 7.301, 11.337], [1.226, 7.245, 8.485], [0.24, 4.218, 8.47], [1.974, 4.152, 16.813], [5.361, 7.169, 6.968], [0.87, 9.965, 8.308], [9.397, 2.346, 5.362], [6.044, 2.818, 12.073], [0.858, 1.306, 10.125], [4.699, 8.564, 6.581], [10.469, 2.283, 16.373], [9.644, 3.925, 5.764], [10.428, 0.563, 8.983], [0.149, 7.971, 12.595], [9.091, 10.437, 9.602], [4.219, 6.012, 6.901], [7.773, 5.666, 7.995], [6.551, 6.678, 5.976], [10.318, 4.429, 11.368], [5.423, 3.317, 10.659], [10.054, 3.888, 9.86], [0.819, 9.331, 6.808], [0.51, 3.133, 12.033], [2.749, 7.837, 8.323], [1.814, 3.294, 6.242], [8.174, 7.945, 9.535], [4.752, 2.328, 12.922], [3.614, 1.192, 14.795], [2.367, 1.374, 12.432], [3.832, 7.467, 14.284], [6.019, 4.172, 6.631], [0.948, 5.666, 8.581], [7.859, 9.476, 10.009], [6.456, 10.015, 9.407], [9.992, 1.498, 7.73], [7.388, 6.816, 12.888], [1.41, 1.772, 5.832], [4.075, 4.077, 10.145], [2.364, 9.515, 6.357], [7.235, 5.285, 6.486], [4.467, 7.043, 12.855], [2.757, 3.218, 10.631], [0.511, 7.796, 9.851], [7.467, 5.476, 12.034], [7.81, 0.23, 12.683], [4.112, 3.984, 8.548], [5.928, 7.349, 8.496], [10.37, 1.303, 6.148], [6.627, 4.215, 12.766], [7.109, 1.61, 12.066], [1.483, 3.366, 7.84], [2.402, 8.212, 14.267], [4.737, 8.345, 10.524], [7.0, 5.788, 10.506], [4.036, 5.638, 10.649], [8.346, 4.826, 5.369], [7.318, 3.748, 17.15], [3.577, 4.935, 22.716], [10.576, 10.184, 22.713], [1.901, 1.147, 20.871], [7.076, 7.462, 22.526], [5.32, 0.824, 20.885], [10.127, 9.428, 14.915], [0.272, 7.743, 20.518], [5.479, 3.298, 20.039], [8.75, 1.057, 20.926], [3.781, 0.962, 18.811], [10.577, 3.461, 24.102], [7.147, 9.057, 19.163], [8.825, 2.167, 24.473], [5.832, 5.874, 20.554], [1.826, 0.798, 22.996], [1.476, 5.973, 20.814], [5.326, 7.42, 24.481], [3.577, 3.46, 24.099], [8.336, 0.635, 16.085], [5.328, 0.797, 22.996], [10.502, 9.611, 20.027], [7.455, 8.173, 16.673], [7.954, 3.548, 19.534], [3.575, 2.208, 22.512], [5.117, 10.08, 19.074], [2.378, 8.329, 19.999], [1.83, 4.607, 24.533], [3.576, 10.182, 22.71], [8.826, 6.053, 23.013], [1.826, 2.167, 24.466], [7.101, 10.058, 14.018], [3.593, 2.199, 20.305], [8.827, 9.864, 24.53], [10.577, 4.937, 22.72], [7.037, 7.485, 20.35], [10.575, 8.717, 24.108], [1.397, 4.974, 19.038], [0.16, 3.207, 19.286], [5.326, 2.166, 24.468], [10.569, 2.212, 22.515], [7.147, 7.606, 14.68], [5.327, 4.606, 24.531], [9.264, 7.077, 17.19], [10.567, 7.464, 22.527], [8.824, 7.421, 24.488], [9.52, 9.151, 17.457], [7.075, 2.21, 22.513], [6.782, 0.902, 18.696], [8.826, 0.8, 22.998], [7.01, 1.952, 20.388], [5.329, 6.049, 23.009], [7.078, 3.459, 24.101], [5.007, 8.534, 20.449], [7.588, 6.279, 18.643], [5.042, 5.016, 17.837], [0.409, 4.074, 15.37], [3.576, 8.715, 24.105], [7.078, 4.935, 22.718], [1.828, 9.862, 24.527], [9.253, 3.116, 17.88], [5.325, 9.862, 24.528], [1.824, 7.421, 24.48], [8.828, 4.608, 24.534], [2.206, 8.152, 17.969], [10.546, 1.067, 20.085], [7.077, 8.715, 24.107], [0.837, 7.57, 16.423], [1.827, 6.05, 23.01], [7.077, 10.182, 22.713], [3.574, 7.46, 22.524], [8.876, 6.886, 20.893], [6.394, 2.055, 14.921], [7.687, 9.527, 11.604], [9.347, 0.601, 12.9], [4.079, 8.869, 17.584], [3.671, 4.852, 16.514], [0.805, 5.683, 11.399], [7.038, 3.902, 15.291], [6.404, 4.758, 19.06], [4.953, 9.159, 16.325], [10.324, 0.004, 13.81], [3.615, 8.11, 20.944], [6.017, 10.254, 16.546], [2.841, 3.804, 19.546], [6.9, 0.561, 15.264], [1.836, 3.182, 14.342], [2.73, 6.242, 17.992], [0.526, 7.592, 14.516], [7.774, 10.011, 17.522], [8.818, 3.882, 14.882], [0.738, 5.761, 14.319], [4.791, 2.224, 14.619], [8.946, 4.844, 12.042], [6.57, 5.744, 15.239], [5.047, 8.277, 15.039], [9.985, 4.922, 17.19], [3.966, 1.21, 12.14], [3.561, 6.162, 15.217], [4.644, 3.647, 15.486], [9.526, 1.015, 18.263], [0.984, 0.732, 14.572], [9.097, 7.024, 15.163], [10.501, 0.262, 16.426], [0.217, 6.95, 18.712]]}, "run_times": ["melt and quench of 2 cells with the learned potential PET-MAD, 64 runs (177 atoms): 2,100 to 5,420 s each on 4 vCPUs (AMD EPYC, Intel Xeon).", "r²SCAN relaxation, 127 runs (177 atoms): 115 to 738 s each on 16 vCPUs (AMD EPYC, Intel Xeon).", "HSE06 single point, 4 runs (177 atoms): 435 to 541 s each on 16 vCPUs (AMD EPYC)."]}